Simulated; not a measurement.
{"formula": "ScTiAs", "space_group": "P4/nmm", "property": "magnetic ordering temperature, exchange couplings and magnons", "method": {"name": "r²SCAN linear response, with a classical Monte Carlo", "program": "The DFT code and UppASD 6.0.2"}, "notes": ["The spins are turned slightly, with all the electrons free to relax, and the energy is mapped on E = −Σ J e·e over pairs of unit vectors, so a positive J favours parallel spins.", "The model leaves out anisotropy, which can hold a collinear order against a small gain.", "The Curie–Weiss temperature is much rougher than an ordering temperature, and can have the wrong sign where couplings compete.", "A coupling's neighbours are the number of such pairs that an atom of its first site has, on average."], "caution": "Some of these results are doubtful; see the notes after them.", "values": {"neel_temperature_K": null, "mean_field_temperature_K": null, "curie_weiss_temperature_K": 49, "model_keeps_the_order": false, "magnon_bandwidth_meV": null, "mean_spins_with_what_they_induce_μB": {"Ti": 0.89}, "chief_couplings": [{"pair": "Ti–Ti", "distance_Å": 2.71, "neighbours": 2, "spins": "parallel", "J_meV": 2.26}, {"pair": "Ti–Ti", "distance_Å": 2.71, "neighbours": 2, "spins": "opposed", "J_meV": 0.26}, {"pair": "Ti–Ti", "distance_Å": 3.83, "neighbours": 2, "spins": "opposed", "J_meV": 1.76}, {"pair": "Ti–Ti", "distance_Å": 3.83, "neighbours": 2, "spins": "parallel", "J_meV": 0.48}, {"pair": "Ti–Ti", "distance_Å": 5.42, "neighbours": 4, "spins": "opposed", "J_meV": -4.7}, {"pair": "Ti–Ti", "distance_Å": 6.06, "neighbours": 2, "spins": "parallel", "J_meV": 0.76}, {"pair": "Ti–Ti", "distance_Å": 6.06, "neighbours": 4, "spins": "half opposed", "J_meV": 0.3}, {"pair": "Ti–Ti", "distance_Å": 6.06, "neighbours": 2, "spins": "opposed", "J_meV": -0.11}, {"pair": "Ti–Ti", "distance_Å": 7.29, "neighbours": 2, "spins": "parallel", "J_meV": 1.05}, {"pair": "Ti–Ti", "distance_Å": 8.24, "neighbours": 8, "spins": "half opposed", "J_meV": 0.65}, {"pair": "Ti–Ti", "distance_Å": 9.77, "neighbours": 2, "spins": "opposed", "J_meV": 0.74}, {"pair": "Ti–Ti", "distance_Å": 9.77, "neighbours": 6, "spins": "33% opposed", "J_meV": 0.33}]}, "structure": {"origin_choice": 2, "cell": {"a": 3.831, "c": 7.293}, "sites": [["Sc", "2c", 0.25, 0.25, 0.3542], ["Ti", "2a", 0.75, 0.25, 0], ["As", "2c", 0.25, 0.25, 0.7381]], "relaxed_in": "r²SCAN", "starting_structure": "a calculated one from the Alexandria database"}, "ground_state": {"method": "r²SCAN", "program": "dft", "energy_above_hull_meV_per_atom": 0, "magnetic_order": "antiferromagnetic", "kind_of_order_is_decided_in_this_method": false}, "notes_on_the_results": {"notes": ["In this calculation it is a metal.", "All of one atom's couplings add up to: Ti +22.2 meV. In such a sum each counts as positive where it favours this order. The model fades them out between 12 and 24 Å, and each sum is of the faded ones, though the chief couplings are given whole. Pairs that the crystal's symmetry relates have different couplings in this order, which no Heisenberg model on a rigid lattice would give. The couplings are therefore averaged, and then add up to: Ti +19.2 meV. In the model, parallel spins lie 3.3 meV per spin above this order, with the structure held.", "Cooled in UppASD, the model ends in a spiral or canted state, 1.2 meV per spin below this order. That gain is 10.7% of the cooled state's energy. In that state the Ti–Ti pairs at 3.83 Å that are opposed in this order have a mean cosine of +1.00, and the Ti–Ti pairs at 3.83 Å that are parallel in this order have a mean cosine of −0.96. That is for the averaged couplings. With those that were calculated, a small turn lowers this order's energy.", "In a classical Monte Carlo (UppASD) the cooled state orders at 53 K, against 83 K in mean field. Since that state isn't the collinear order that was calculated, neither of its temperatures is given as a value. Couplings from small turns may not hold so far from the calculated order, so they suggest only that turning some spins would lower it. In one direction its order has next to no stiffness, since its layers or chains are hardly coupled or since couplings cancel, and a lone layer or chain of such spins never quite orders. So the Monte Carlo's figure is only an estimate: the temperature at which the order spreads across the finite sample that was simulated, or across one of its layers. Whether and where the real crystal orders would depend on its anisotropy and on quantum fluctuations, which are left out.", "The response is on a k-mesh of 448 points, with a smearing of 0.1 eV.", "A metal's distant couplings converge slowly. In our test on 142 metals of up to 16 atoms, by the force theorem, a k-mesh 1.5 times as fine, with the couplings faded out by 36 Å, changed the mean-field temperature by a median 1%. It changed those stiffnesses and magnon speeds that we would give as values by a median 3%, and one in ten by over 14%, and it reversed the order's stability against small turns in 9 of the metals.", "The remaining notes are on the crystal's structure and ground state.", "The magnetic order is undecided, since the lowest states are too close to rank with confidence. DFT often gives a metal weak moments that the real one lacks, so this one's may not be real."]}, "run_times": {"this_property": ["r²SCAN single point (12 atoms, 72 k-points, spin-polarised, light settings): 18 s on 4 vCPUs (AMD EPYC).", "r²SCAN single point with exchange couplings (12 atoms, 448 k-points, spin-polarised): 42 min on 16 vCPUs (Intel Xeon).", "UppASD, classical Heisenberg Monte Carlo temperature scan with the model's ground state (4 spins and 2,140 couplings per cell, supercells of some thousands of spins): 17 min on 2 vCPUs (AMD EPYC).", "Together these used 12 vCPU-hours."]}}